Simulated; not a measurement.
{"formula": "SiP2", "space_group": "Pbam", "property": "point defect", "of": {"defect": "O on P's site", "site": ["P", "4g", 0.1709, 0.2959, 0]}, "method": {"name": "DD-RSH-CAM supercell at one k-point, with the atoms held where r²SCAN+rVV10 left them after a search in PBEsol, and corrected for its size", "program": "VASP 6.6.1, with our DFT code for the band gap and the permittivities, and pydefect 0.10.1 for the correction", "known_error": "Seventeen donors' levels were 0.19 eV from measured ones on average, but the six deeper than 0.1 eV were 0.4 off and the worst 1.7."}, "notes": ["Only the nearest neighbours are listed, so longer bonds may be left out.", "The remaining notes are on the crystal's structure and ground state.", "The gap in r²SCAN+rVV10 is typically 20 to 30% too narrow, by our tests."], "caution": "Some of these results are doubtful; see the notes after them.", "structure": {"cell": {"a": 9.917, "b": 14.535, "c": 3.439}, "sites": [["Si", "4g", 0.093, 0.1505, 0], ["Si", "4h", 0.1895, 0.7661, 0.5], ["P", "4g", 0.1709, 0.2959, 0], ["P", "4g", 0.2277, 0.5529, 0], ["P", "4h", 0.0422, 0.8849, 0.5], ["P", "4h", 0.1109, 0.6145, 0.5]], "relaxed_in": "r²SCAN+rVV10", "starting_structure": "a calculated one from the Materials Project"}, "values": {"host_band_gap_eV": 1.95, "stable_charges": [1, 0, -1], "transition_levels": [{"charges": "+1/0", "above_valence_band_eV": 1.11, "below_conduction_band_eV": 0.83}, {"charges": "0/-1", "above_valence_band_eV": 1.57, "below_conduction_band_eV": 0.37}]}, "ground_state": {"method": "r²SCAN+rVV10", "program": "our DFT code", "energy_above_hull_meV_per_atom": 23, "magnetic_order": "none"}, "notes_on_the_results": {"notes": ["Charges from +1 to −1 were calculated, in a supercell of 72 atoms whose images lie 9.9 Å apart. There, at one mean-value k-point, away from Γ, VASP relaxed ten defect structures with PBEsol, and then, with r²SCAN+rVV10, the best at each charge that the defect held. A relaxation stops, often at its first step in the second functional, once it is predicted to gain under 4 meV more in the first or 8 meV in the second, and that gain is counted. One that runs out of steps may have up to 50 meV left. The size correction (after Kumagai and Oba) uses a static permittivity of 7.4 to 10.9 by axis. Of two sites it is on the one that is lowest at a charge of +1, by 0.01 eV in PBEsol. Its other charges were started only there, and on another site its levels may differ. Of the four sites that P has, only three were calculated.", "VASP then ran DD-RSH-CAM on three of the defect's structures and on the perfect cell, with the atoms held. Those are the states that were stable in r²SCAN or might become so, and the hybrid hasn't tested any other charge. The valence-band top is the perfect cell's highest level, moved by r²SCAN's step from its k-point to the true top, and the gap of 1.9 eV is DD-RSH-CAM's by our DFT code. DD-RSH-CAM's share of exact exchange falls from 100% at short range to 12% at long range, which is the inverse of the crystal's electronic permittivity, and is half way between at 0.4 Å.", "As the Fermi level rises through the gap, the defect's charge goes from +1 to 0, then −1. (+1/0) lies 1.11 eV above the valence-band top and 0.83 eV below the conduction-band bottom. (0/−1) lies 1.57 eV above the valence-band top and 0.37 eV below the conduction-band bottom.", "Counting from the valence-band top, the study from r²SCAN+rVV10's energies, in HSE06's gap of 1.9 eV, has (+1/0) at 1.01 eV; (0/−1) at 1.52 eV. That puts (+1/0) 0.87 eV and (0/−1) 0.36 eV below HSE06's conduction-band bottom.", "At a charge of +1, it has 3 Si at 1.85 to 1.87 Å, where P had 3 Si at 2.25 Å, and lies 0.8 Å off the site. At a charge of 0, with one unpaired electron and 48% of the atoms' spin on one Si, it has 2 Si at 1.68 Å, where P had 3 Si at 2.25 Å (of which 1 Si is now 2.76 Å away), and lies 0.9 Å off the site. At a charge of −1, it has 2 Si at 1.67 Å, where P had 3 Si at 2.25 Å (of which 1 Si is now 2.79 Å away), and lies 1.0 Å off the site.", "It didn't settle on every site, so a lower one may have been missed.", "The remaining notes are on the crystal's structure and ground state.", "The crystal lies 23 meV per atom above another structure of this formula, a measured one (COD 8104412) in space group Pa-3, whose strongest bonds, judged by their lengths, form a three-dimensional network."]}, "run_times": {"this_property": ["Our DFT code, r²SCAN DFPT permittivity and Born charges with their ground state (24 atoms, 60 k-points, further k-points of its own for the field's response): 94 s on 16 vCPUs (AMD EPYC).", "Our DFT code, RPA@r²SCAN dielectric matrix at one q-point with its ground state (24 atoms, 3 k-points, 2,068 empty bands, 150 eV screening cutoff): 2.1 min on 16 vCPUs (AMD EPYC).", "Our DFT code, DD-RSH-CAM single point (24 atoms, 32 k-points): 75 s on 32 vCPUs (AMD EPYC).", "Our DFT code, DD-RSH-CAM's screened stand-in single point with band energies (24 atoms, 32 k-points, bands at 4 k-points): 2.5 min on 32 vCPUs (Intel Xeon).", "Our DFT code, r²SCAN single point (24 atoms, 20 k-points): 10 s on 4 vCPUs (AMD EPYC).", "Our DFT code, r²SCAN single point (24 atoms, 84 k-points): 7 s on 16 vCPUs (AMD EPYC).", "Our DFT code, r²SCAN single point with band energies, 2 runs (24 atoms, 20 k-points): 8 s (bands at 24 k-points) and 10 s (bands at 43 k-points) on 16 vCPUs (AMD EPYC).", "Our DFT code, r²SCAN single point with band energies, 2 runs (24 atoms): 11 s (20 k-points, bands at 7 k-points) and 17 s (42 k-points, bands at 4 k-points) on 4 vCPUs.", "Our DFT code, HSE06 single point with band energies (24 atoms, 32 k-points, bands at 4 k-points): 3.3 min on 32 vCPUs (Intel Xeon).", "Our DFT code, r²SCAN DFPT Γ-point phonons, permittivity and Born charges with their ground state (24 atoms, 60 k-points, further k-points of its own for the field's response): 89 s on 16 vCPUs (AMD EPYC).", "pydefect, finite-size charge corrections, 11 runs: 2 s each on 4 vCPUs (AMD EPYC), summing to 22 s.", "Its runs, timed or not, include those on the perfect crystal, and the semilocal search for the defect's structures."]}}